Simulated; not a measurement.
{"formula": "CdSe", "space_group": "P6_3mc", "property": "point defect", "of": {"defect": "F on Se's site"}, "method": {"name": "r²SCAN+rVV10 supercell at one k-point, searched from several starting structures in PBEsol, corrected for its size, and set against HSE06's band edges, with the energies of the states that are stable or nearly so from a larger supercell of 96 atoms", "program": "VASP 6.6.1, with our DFT code for the band edges and the permittivity, and pydefect 0.10.1 for the correction", "known_error": "Twenty donors' levels were 0.15 eV from measured ones on average, but the seven deeper than 0.1 eV were 0.4 off and the worst 1.4; formation energies were 0.5 eV off for Schottky and Frenkel pairs, nearly all in halides, and a like calculation of neutral oxygen vacancies was 0.8 eV off; those tests had no larger supercell."}, "notes": ["Charges from +1 to −1 were calculated, in a supercell of 48 atoms whose images lie 11.1 Å apart. There, at one mean-value k-point, away from Γ, VASP relaxed ten defect structures with PBEsol, and then, with r²SCAN+rVV10, the best at each charge that the defect held. A relaxation stops, often at its first step in the second functional, once it is predicted to gain under 4 meV more in the first or 8 meV in the second, and that gain is counted. One that runs out of steps may have up to 50 meV left. The size correction (after Kumagai and Oba) uses a static permittivity of 9.4 to 9.9 by axis.", "A DX centre isn't ruled out, since the search has missed that deep state of charge −1 in other such donors. Only the nearest neighbours are listed, so longer bonds may be left out."], "caution": "The crystal's structure or ground state is in some doubt; see the notes after the results.", "values": {"host_band_gap_eV": 1.58, "stable_charges": [1, 0], "transition_levels": [{"charges": "+1/0", "above_valence_band_eV": 1.57, "below_conduction_band_eV": 0.02, "kind": "shallow donor"}], "formation_energy_with_fermi_level_at_valence_band_top_eV": {"+1": -0.12, "0": 1.44, "-1": 3.12}, "formation_energy_with_fermi_level_in_mid_gap_eV": 0.67, "growth_for_these_energies": {"favours_the_defect": "most", "chemical_potentials_from_elements_at_0_K_eV": {"F": -3.79, "Se": -1.45}, "in_equilibrium_with": ["elemental Cd", "solid CdF₂ from the Materials Project"]}}, "structure": {"cell": {"a": 4.317, "c": 7.042}, "sites": [["Cd", "2b", "1/3", "2/3", 0], ["Se", "2b", "1/3", "2/3", 0.3757]], "relaxed_in": "r²SCAN+rVV10", "starting_structure": "a measured one from the Crystallography Open Database"}, "ground_state": {"method": "r²SCAN+rVV10", "program": "our DFT code", "energy_above_hull_meV_per_atom": 0, "magnetic_order": "none"}, "notes_on_the_results": {"notes": ["Aligned by the mean electrostatic potential, HSE06's valence-band top lies 0.27 eV below r²SCAN+rVV10's, and its conduction-band bottom 0.24 eV above r²SCAN+rVV10's, whose gap is 1.08 eV with the supercell's settings. Unless it is said below, a deep level stays put while those edges move, so its depth changes by that edge's shift.", "With r²SCAN+rVV10, VASP also relaxed the states that are stable or nearly so in a larger supercell, of 96 atoms whose images lie 14.1 Å apart, and corrected them likewise. That changed their energies by −0.01 eV at +1 and −0.04 eV at −1. The results include those changes, while the structures and any other state's energy are the first cell's. Counting from the valence-band top, the first cell alone gave (+1/0) shallow, about 0.017 eV from the conduction-band bottom by a hydrogen-like model.", "The level (+1/0) is shallow: no deeper state of its electron was found by a search that began in PBEsol, and a hydrogen-like model with a calculated band mass of 0.11 free-electron masses binds it by roughly 0.017 eV. No negative state was found to be stable in the gap (though the crossing (+1/−1) lies only 0.04 eV inside the conduction band).", "At a charge of +1, it has 3 Cd at 2.35 to 2.41 Å, where Se had 4 Cd at 2.64 Å, and lies 0.6 Å off the site.", "At a charge of −1 it or the atoms near it can rearrange, but the best such structure that was found misses being stable by 0.09 eV where it comes nearest: it has 3 Cd at 2.22 to 2.76 Å, where Se had 4 Cd at 2.64 Å, and lies 1.1 Å off the site, and 2 Cd atoms have moved 0.8 Å towards the defect's site.", "F₂ is taken as no richer than at 1000 K and 1 bar, and all else is at 0 K. With the Fermi level less than 0.12 eV above the valence-band top its energy is below zero, so it would form until it had pushed the Fermi level back.", "The remaining notes are on the crystal's structure and ground state.", "At its size, the gap in r²SCAN+rVV10 is typically 20 to 40% too narrow, by our tests, and can be under half the real one."]}, "run_times": {"this_property": ["Our DFT code, r²SCAN single point, 2 runs (4 atoms): 6 s (108 k-points) and 7 s (486 k-points) on 4 vCPUs (AMD EPYC).", "Our DFT code, r²SCAN single point with band energies, 3 runs (4 atoms): from 5 s (108 k-points, bands at 3 k-points) to 8 s (108 k-points, bands at 64 k-points) on 4 vCPUs (AMD EPYC), summing to 20 s.", "Our DFT code, HSE06 single point (4 atoms, 196 k-points): 13 s on 16 vCPUs (AMD EPYC).", "Our DFT code, r²SCAN DFPT Γ-point phonons, permittivity and Born charges with their ground state (4 atoms, 245 k-points, 700-point k-mesh for the density and further k-points of its own for the field's response): 83 s on 4 vCPUs (AMD EPYC).", "pydefect, finite-size charge corrections, 11 runs: 2 to 3 s each on 4 vCPUs, summing to 27 s.", "Its runs, timed or not, include those on the perfect crystal, and any on an element, but not those behind its hull of competing phases."]}}